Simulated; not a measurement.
{"material": "amorphous Hf₆₀Ti₄₀ oxide", "nominal_atomic_percent": {"Hf": 20.0, "O": 66.67, "Ti": 13.33}, "how_its_cells_were_made": "The learned potential PET-MAD-S 1.6 cooled 6 melts of about 100 atoms (starting temperature 4100 to 4400 K) at 89 to 97 K/ps, with its pressure corrected to DFT's, to 45% of their starting temperature, and then to 300 K in a few ps. VASP, in r²SCAN+rVV10 without spin, then relaxed each glass's atoms and volume at 0 K. Springs kept the hot anions from pairing. So fast a quench leaves more disorder than a real glass has, and the composition may really crystallise or unmix.", "cell": "Number 6 of 6. One cell's values scatter about the glass's.", "atoms_in_the_cell": {"Hf": 20, "O": 66, "Ti": 13}, "structure": {"method": "A learned potential's quench, last relaxed in r²SCAN+rVV10 by our DFT code.", "cubic_cell_side_angstrom": 10.586, "positions_angstrom": {"Hf": [[7.69, 2.53, 4.32], [2.99, 4.93, 1.27], [10.38, 1.53, 7.23], [7.02, 5.33, 6.05], [4.52, 2.5, 8.44], [8.88, 1.74, 1.49], [7.77, 3.05, 9.21], [0.75, 7.16, 2.22], [8.34, 7.59, 2.68], [10.42, 5.4, 7.07], [3.4, 0.66, 5.82], [9.04, 6.79, 10.08], [4.87, 7.95, 6.01], [9.36, 9.85, 9.16], [5.73, 5.61, 9.09], [0.53, 3.72, 9.54], [2.32, 0.3, 9.26], [9.26, 8.34, 6.28], [5.39, 1.9, 0.95], [10.27, 4.54, 3.89]], "O": [[1.26, 2.1, 8.65], [6.15, 3.78, 5.0], [10.55, 8.63, 10.49], [4.97, 9.93, 4.46], [10.36, 5.62, 9.15], [3.42, 2.67, 6.7], [2.07, 6.68, 0.73], [10.3, 0.58, 2.66], [6.23, 2.76, 2.71], [3.76, 0.58, 7.86], [1.65, 4.69, 7.95], [9.48, 3.1, 10.54], [7.67, 0.72, 3.04], [6.97, 4.31, 7.75], [0.87, 4.69, 5.5], [4.3, 4.54, 7.99], [5.81, 6.62, 7.28], [4.38, 8.18, 1.61], [9.65, 6.37, 3.77], [3.38, 4.32, 4.77], [9.74, 1.68, 5.19], [4.13, 5.7, 10.42], [3.16, 9.11, 6.43], [7.9, 8.23, 0.6], [9.15, 3.17, 2.89], [4.28, 1.83, 4.44], [1.9, 8.99, 1.99], [7.3, 1.92, 0.32], [1.46, 1.15, 6.01], [9.01, 8.01, 8.4], [1.53, 2.13, 3.27], [3.72, 1.73, 10.17], [8.75, 1.34, 8.53], [6.08, 6.75, 4.77], [6.31, 1.74, 8.07], [10.01, 8.69, 2.48], [2.9, 9.04, 9.74], [3.9, 7.76, 4.07], [8.9, 10.19, 7.0], [6.9, 6.17, 2.31], [8.66, 4.19, 5.18], [1.49, 7.35, 4.16], [1.47, 0.67, 0.57], [1.71, 3.51, 0.6], [0.54, 10.37, 8.3], [7.58, 5.47, 9.9], [9.79, 3.5, 7.77], [0.51, 7.41, 6.66], [9.72, 6.35, 1.31], [5.68, 3.47, 9.95], [8.16, 8.73, 4.62], [9.41, 0.2, 0.36], [3.86, 3.14, 1.94], [5.38, 7.71, 9.74], [7.07, 0.99, 5.52], [2.32, 10.17, 4.27], [3.69, 0.58, 2.1], [6.2, 9.37, 6.65], [8.69, 6.37, 6.46], [6.55, 8.69, 2.81], [5.68, 10.52, 0.66], [1.52, 5.24, 2.85], [4.19, 5.59, 2.8], [3.25, 6.41, 6.09], [7.22, 9.89, 9.08], [0.12, 9.52, 5.26]], "Ti": [[6.84, 10.07, 4.18], [2.97, 4.47, 6.71], [1.61, 8.49, 5.59], [3.48, 9.55, 2.91], [4.73, 3.35, 3.8], [3.62, 7.67, 0.04], [2.92, 6.06, 4.25], [0.25, 9.86, 1.26], [2.34, 1.89, 1.71], [7.11, 0.21, 7.32], [5.51, 7.06, 2.93], [0.5, 0.74, 4.32], [6.41, 9.1, 10.5]]}}, "density": {"method": "The volume that VASP's r²SCAN+rVV10 gave after the learned potential's quench.", "known_error": "It was 4% from the measured density (root mean square) in 45 oxide glasses and dense films.", "g_per_cm3": 7.35}, "thermal_conductivity": {"method": "Calculated by the harmonic theory of Allen and Feldman, in r²SCAN+rVV10 without spin, by our plane-wave PAW DFT code. That relaxed the cell's atoms again at its volume, to 0.003 eV/Å, and found its force constants by perturbation theory, at 500 eV and Γ. They were interpolated to 4×4×4 wavevectors, with the long-ranged forces of the Born charges. A mode's diffusivity sums its couplings to the others by the heat flux, and we gave that sum's delta function a Gaussian's standard deviation of 1.2 meV, which is four spacings of the lower half of the modes. The modes have Bose–Einstein statistics, and the structure is frozen at every temperature. Anharmonicity, the long free paths of sound waves, any electrons' heat and a film's interfaces are left out.", "known_error": "It usually reads low, and it failed its check on films. For about 55 bulk oxide glasses at room temperature, it gave a median 0.8 of the measured value, and 0.65 to 1.1 for eight in ten. About a quarter of those were measured as diffusivities, which we multiplied by our own heat capacities. For 19 oxide and nitride films the median was 0.8 too, but that range was 0.5 to 1.6, and it predicted the changes between one laboratory's films no better than assuming none. In–Zn and In–Ga–Zn oxides read 0.45 to 0.75, and no oxide of Hf or Zr could be checked. Other temperatures are nearly unchecked, and the cold values can be much lower still, as Si₃N₄'s was at 100 K.", "at_300_k_w_per_m_k": 0.885, "along_x_y_and_z_at_300_k_w_per_m_k": [0.91, 0.882, 0.864], "by_temperature_w_per_m_k": {"100 K": 0.402, "150 K": 0.577, "200 K": 0.712, "250 K": 0.812, "300 K": 0.885, "400 K": 0.978, "500 K": 1.03, "600 K": 1.06}}, "dielectric_response": {"method": "Perturbation theory in r²SCAN+rVV10 by our DFT code, on a shifted 2×2×2 mesh, with the ions' part from the harmonic modes at Γ. One soft mode can dominate that part in a cell.", "known_error": "These weren't themselves checked against measurements. In 356 oxide cells both constants were a median 2% above those of a method in VASP, whose static constant erred by about 25% against measured oxides. That one was 1.6 to 1.8 times too high for five of nine films with much La or Zr, and only 0.4 to 0.6 of the four highest measured constants, those of Nb₂O₅, SrTa₂O₆, LaLuO₃ and a bismuth borate.", "electronic_dielectric_constant": 4.76, "static_dielectric_constant": 23.5, "mean_born_charges_e": {"Hf": 5.23, "O": -2.54, "Ti": 4.84}}, "run_times": ["r²SCAN+rVV10 relaxation, perturbation theory with a field and Allen–Feldman sums in our DFT code (99 atoms): 694 s on 16 vCPUs (AMD EPYC)."]}